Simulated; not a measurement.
{"series": "Ions by the loss of NMe2 from P(NMe2)ₙ, in the gas", "what_changes": "the number of NMe2 ligands, n", "about": "These values are gathered from the members' own records, and the series may have further members that aren't given here. A pair of members is compared in the methods that have both. The methods disagree on it if two put it in opposite orders, each by more than any stated margin, and it's otherwise too close to tell if one is within that margin. Signs are counted likewise. A percentage is null where the mean size is within the margin. Agreement between methods doesn't show that they're right.", "quantities": [{"quantity": "the threshold at 0 K of dissociative attachment, with the electron on what is lost, in eV", "methods_and_checks": ["A threshold is the least energy that an electron has to bring for the parts at rest, with no barrier or resonance calculated, and a negative one means that the step gives out energy. Single points in PySCF, in a triple-zeta basis with diffuse functions (quadruple zeta for CCSD(T)), on ωB97X-D3(BJ) structures, with a shared spin–orbit shift and, unless the value is vertical, zero-point energy. A member may never have been made. Each ion has the lowest form that any start reached. Other isomers weren't searched for, and may lie lower. Thresholds of attachment aren't checked against measurements."], "members": [{"member": "e⁻ + P(NMe2) → P + NMe2⁻", "note": "In the reference determinant of CCSD(T), P(NMe2) is a mixture of spins (⟨S²⟩ is 0.63, against 0.00 for a pure singlet), which makes CCSD(T) less sure.", "ωB97M-V": 2.53, "PBE0-D3(BJ)": 2.41, "r²SCAN-D4": 2.27, "B2GP-PLYP-D3(BJ)": 2.32, "CCSD(T)": 2.26}, {"member": "e⁻ + P(NMe2)2 → P(NMe2) + NMe2⁻", "note": "In the reference determinant of CCSD(T), P(NMe2) is a mixture of spins (⟨S²⟩ is 0.63, against 0.00 for a pure singlet), which makes CCSD(T) less sure.", "ωB97M-V": 2.25, "PBE0-D3(BJ)": 2.34, "r²SCAN-D4": 2.23, "B2GP-PLYP-D3(BJ)": 2.31, "CCSD(T)": 2.25}, {"member": "e⁻ + P(NMe2)3 → P(NMe2)2 + NMe2⁻", "ωB97M-V": 2.5, "PBE0-D3(BJ)": 2.38, "r²SCAN-D4": 2.19, "B2GP-PLYP-D3(BJ)": 2.45, "CCSD(T)": 2.5}], "agreement": {"margin": 0.05, "all methods": {"on_each_member's_sign": {"agree": 3, "disagree": 0}, "on_each_pair's_order": {"agree": 0, "disagree": 1, "too_close_to_tell": 2}}, "PBE0-D3(BJ) against ωB97M-V": {"on_each_member's_sign": {"agree": 3, "disagree": 0}, "on_each_pair's_order": {"agree": 1, "disagree": 0, "too_close_to_tell": 2}, "mean_difference": -0.05, "mean_absolute_difference_as_percent_of_the_mean_size": 4.5, "mean_absolute_difference_in_changes_between_members_as_percent_of_their_mean_size": 75.0}, "r²SCAN-D4 against ωB97M-V": {"on_each_member's_sign": {"agree": 3, "disagree": 0}, "on_each_pair's_order": {"agree": 0, "disagree": 0, "too_close_to_tell": 3}, "mean_difference": -0.197, "mean_absolute_difference_as_percent_of_the_mean_size": 8.1, "mean_absolute_difference_in_changes_between_members_as_percent_of_their_mean_size": 103.6}, "B2GP-PLYP-D3(BJ) against ωB97M-V": {"on_each_member's_sign": {"agree": 3, "disagree": 0}, "on_each_pair's_order": {"agree": 1, "disagree": 0, "too_close_to_tell": 2}, "mean_difference": -0.0667, "mean_absolute_difference_as_percent_of_the_mean_size": 4.4, "mean_absolute_difference_in_changes_between_members_as_percent_of_their_mean_size": 96.4}, "CCSD(T) against ωB97M-V": {"on_each_member's_sign": {"agree": 3, "disagree": 0}, "on_each_pair's_order": {"agree": 1, "disagree": 0, "too_close_to_tell": 2}, "mean_difference": -0.09, "mean_absolute_difference_as_percent_of_the_mean_size": 3.7, "mean_absolute_difference_in_changes_between_members_as_percent_of_their_mean_size": 96.4}}}, {"quantity": "the threshold at 0 K of dissociative ionisation, in eV", "methods_and_checks": ["A threshold is the least energy that an electron has to bring for the parts at rest, with no barrier or resonance calculated, and a negative one means that the step gives out energy. Single points in PySCF, in a triple-zeta basis with diffuse functions (quadruple zeta for CCSD(T)), on ωB97X-D3(BJ) structures, with a shared spin–orbit shift and, unless the value is vertical, zero-point energy. A member may never have been made. Each ion has the lowest form that any start reached. Other isomers weren't searched for, and may lie lower. The check that follows covers only the members that are marked as within it. On 16 measured thresholds of dissociative ionisation (of halomethanes, three hydrides and three carbonyls), ωB97M-V is off by a mean of 0.25 eV (2.1%), which passes the limit of 3% that was set beforehand, as do its trends."], "members": [{"member": "e⁻ + P(NMe2) → P⁺ + NMe2 + 2 e⁻", "note": "In the reference determinant of CCSD(T), P(NMe2) is a mixture of spins (⟨S²⟩ is 0.63, against 0.00 for a pure singlet), which makes CCSD(T) less sure.", "ωB97M-V": 13.25, "PBE0-D3(BJ)": 13.32, "r²SCAN-D4": 13.28, "B2GP-PLYP-D3(BJ)": 13.13, "CCSD(T)": 13.26}, {"member": "e⁻ + P(NMe2)2 → P(NMe2)⁺ + NMe2 + 2 e⁻", "ωB97M-V": 9.6, "PBE0-D3(BJ)": 9.61, "r²SCAN-D4": 9.45, "B2GP-PLYP-D3(BJ)": 9.53, "CCSD(T)": 9.59}, {"member": "e⁻ + P(NMe2)3 → P(NMe2)2⁺ + NMe2 + 2 e⁻", "ωB97M-V": 8.4, "PBE0-D3(BJ)": 8.33, "r²SCAN-D4": 8.13, "B2GP-PLYP-D3(BJ)": 8.31, "CCSD(T)": 8.44}], "agreement": {"margin": 0.05, "all methods": {"on_each_member's_sign": {"agree": 3, "disagree": 0}, "on_each_pair's_order": {"agree": 3, "disagree": 0}}, "PBE0-D3(BJ) against ωB97M-V": {"on_each_member's_sign": {"agree": 3, "disagree": 0}, "on_each_pair's_order": {"agree": 3, "disagree": 0}, "mean_difference": 0.00333, "mean_absolute_difference_as_percent_of_the_mean_size": 0.5, "mean_absolute_difference_in_changes_between_members_as_percent_of_their_mean_size": 2.9}, "r²SCAN-D4 against ωB97M-V": {"on_each_member's_sign": {"agree": 3, "disagree": 0}, "on_each_pair's_order": {"agree": 3, "disagree": 0}, "mean_difference": -0.13, "mean_absolute_difference_as_percent_of_the_mean_size": 1.4, "mean_absolute_difference_in_changes_between_members_as_percent_of_their_mean_size": 6.2}, "B2GP-PLYP-D3(BJ) against ωB97M-V": {"on_each_member's_sign": {"agree": 3, "disagree": 0}, "on_each_pair's_order": {"agree": 3, "disagree": 0}, "mean_difference": -0.0933, "mean_absolute_difference_as_percent_of_the_mean_size": 0.9, "mean_absolute_difference_in_changes_between_members_as_percent_of_their_mean_size": 1.0}, "CCSD(T) against ωB97M-V": {"on_each_member's_sign": {"agree": 3, "disagree": 0}, "on_each_pair's_order": {"agree": 3, "disagree": 0}, "mean_difference": 0.0133, "mean_absolute_difference_as_percent_of_the_mean_size": 0.2, "mean_absolute_difference_in_changes_between_members_as_percent_of_their_mean_size": 1.0}}}, {"quantity": "the threshold at 0 K of dissociative attachment, with the electron on what remains, in eV", "methods_and_checks": ["A threshold is the least energy that an electron has to bring for the parts at rest, with no barrier or resonance calculated, and a negative one means that the step gives out energy. Single points in PySCF, in a triple-zeta basis with diffuse functions (quadruple zeta for CCSD(T)), on ωB97X-D3(BJ) structures, with a shared spin–orbit shift and, unless the value is vertical, zero-point energy. A member may never have been made. Each ion has the lowest form that any start reached. Other isomers weren't searched for, and may lie lower. Thresholds of attachment aren't checked against measurements."], "members": [{"member": "e⁻ + P(NMe2) → P⁻ + NMe2", "note": "In the reference determinant of CCSD(T), P(NMe2) is a mixture of spins (⟨S²⟩ is 0.63, against 0.00 for a pure singlet), which makes CCSD(T) less sure.", "ωB97M-V": 2.22, "PBE0-D3(BJ)": 2.04, "r²SCAN-D4": 1.9, "B2GP-PLYP-D3(BJ)": 2.12, "CCSD(T)": 2.09}, {"member": "e⁻ + P(NMe2)2 → P(NMe2)⁻ + NMe2", "ωB97M-V": 2.15, "PBE0-D3(BJ)": 2.09, "r²SCAN-D4": 1.95, "B2GP-PLYP-D3(BJ)": 2.17, "CCSD(T)": 2.12}, {"member": "e⁻ + P(NMe2)3 → P(NMe2)2⁻ + NMe2", "ωB97M-V": 2.37, "PBE0-D3(BJ)": 2.27, "r²SCAN-D4": 2.11, "B2GP-PLYP-D3(BJ)": 2.39, "CCSD(T)": 2.37}], "agreement": {"margin": 0.05, "all methods": {"on_each_member's_sign": {"agree": 3, "disagree": 0}, "on_each_pair's_order": {"agree": 2, "disagree": 0, "too_close_to_tell": 1}}, "PBE0-D3(BJ) against ωB97M-V": {"on_each_member's_sign": {"agree": 3, "disagree": 0}, "on_each_pair's_order": {"agree": 2, "disagree": 0, "too_close_to_tell": 1}, "mean_difference": -0.113, "mean_absolute_difference_as_percent_of_the_mean_size": 5.0, "mean_absolute_difference_in_changes_between_members_as_percent_of_their_mean_size": 54.5}, "r²SCAN-D4 against ωB97M-V": {"on_each_member's_sign": {"agree": 3, "disagree": 0}, "on_each_pair's_order": {"agree": 2, "disagree": 0, "too_close_to_tell": 1}, "mean_difference": -0.26, "mean_absolute_difference_as_percent_of_the_mean_size": 11.6, "mean_absolute_difference_in_changes_between_members_as_percent_of_their_mean_size": 54.5}, "B2GP-PLYP-D3(BJ) against ωB97M-V": {"on_each_member's_sign": {"agree": 3, "disagree": 0}, "on_each_pair's_order": {"agree": 2, "disagree": 0, "too_close_to_tell": 1}, "mean_difference": -0.02, "mean_absolute_difference_as_percent_of_the_mean_size": 2.1, "mean_absolute_difference_in_changes_between_members_as_percent_of_their_mean_size": 54.5}, "CCSD(T) against ωB97M-V": {"on_each_member's_sign": {"agree": 3, "disagree": 0}, "on_each_pair's_order": {"agree": 2, "disagree": 0, "too_close_to_tell": 1}, "mean_difference": -0.0533, "mean_absolute_difference_as_percent_of_the_mean_size": 2.4, "mean_absolute_difference_in_changes_between_members_as_percent_of_their_mean_size": 59.1}}}]}